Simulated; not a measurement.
{"formula": "Cu3AsSe4", "space_group": "Pmn2_1", "property": "electric field gradients and quadrupole couplings", "method": {"name": "r²SCAN", "program": "dft", "known_error": "In our tests on 74 crystals, 83 quadrupole couplings of various elements lay typically 10% from the measured ones, and within 25% four times in five, though small ones can be far off."}, "notes": ["The gradients are for atoms at rest. Vzz is the tensor's principal value of largest size. A coupling is the size of eQVzz/h, for the isotope's tabulated quadrupole moment Q (Stone, IAEA, INDC(NDS)-0833, 2021). A site's number counts its element's sites in the structure's order.", "The remaining notes are on the crystal's structure and ground state.", "r²SCAN puts Cu's and Ag's filled d levels too high, so such a compound's gap is typically 0.6 to 1.1 eV too narrow, and can close."], "caution": "Some of these results are doubtful; see the notes after them.", "values": {"sites": {"Cu1": {"Vzz_1e21_V_per_m2": 1.25, "asymmetry": 0.3, "Vzz_axis": "at 44° to its shortest bond (to Se)", "isotope": "63Cu", "quadrupole_coupling_size_MHz": 6.64, "highest_NQR_line_MHz": 3.37}, "Cu2": {"Vzz_1e21_V_per_m2": -2.45, "asymmetry": 0.58, "Vzz_axis": "at 87° to its shortest bond (to Se)", "isotope": "63Cu", "quadrupole_coupling_size_MHz": 13.0, "highest_NQR_line_MHz": 6.87}, "As": {"Vzz_1e21_V_per_m2": 0.59, "asymmetry": 0.65, "isotope": "75As", "quadrupole_coupling_size_MHz": 4.44, "highest_NQR_line_MHz": 2.37}, "Se1": {"Vzz_1e21_V_per_m2": 42.2, "asymmetry": 0.1}, "Se2": {"Vzz_1e21_V_per_m2": 42.5, "asymmetry": 0.04}, "Se3": {"Vzz_1e21_V_per_m2": 40.5, "asymmetry": 0.03}}}, "structure": {"cell": {"a": 7.813, "b": 6.764, "c": 6.46}, "sites": [["Cu", "2a", 0, 0.1611, 0], ["Cu", "4b", 0.2488, 0.3274, 0.493], ["As", "2a", 0, 0.8319, 0.4982], ["Se", "2a", 0, 0.1662, 0.6277], ["Se", "2a", 0, 0.8267, 0.1218], ["Se", "4b", 0.2468, 0.3404, 0.1235]], "relaxed_in": "r²SCAN", "starting_structure": "a calculated one from the Open Quantum Materials Database"}, "ground_state": {"method": "r²SCAN", "program": "dft", "energy_above_hull_meV_per_atom": 8, "magnetic_order": "none"}, "notes_on_the_results": {"notes": ["By Löwdin's projections, Cu1's d orbitals hold 9.77 electrons, and dxy + dx²−y² − (dxz + dyz)/2 − dz² is +0.02, with z along the axis of Vzz; Cu2's d orbitals hold 9.76 electrons, and dxy + dx²−y² − (dxz + dyz)/2 − dz² is −0.04, with z along the axis of Vzz. These counts move charge from anions to cations, so they compare only between sites with like neighbours, and to about 0.03 electron. A positive imbalance makes Vzz more positive, but uneven p orbitals, which aren't counted, often outweigh it.", "At As, Se1, Se2 and Se3, a coarser mesh of k-points may change the gradient by up to a quarter, or by 0.04 × 10²¹ V/m² where it is small.", "The remaining notes are on the crystal's structure and ground state.", "The crystal lies 8 meV per atom above another structure of this formula, one from the Materials Project in space group I-42m."]}, "run_times": {"this_property": ["r²SCAN single point with electric field gradients, 2 runs (16 atoms): 32 s (256 k-points) and 53 s (560 k-points) on 16 vCPUs (AMD EPYC).", "r²SCAN single point (16 atoms, 256 k-points): 48 s on 16 vCPUs (AMD EPYC).", "Together these used 35 vCPU-minutes."]}}